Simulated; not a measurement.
{"formula": "Y4Mg5Ni2", "space_group": "P2/m", "property": "relaxed structure and formation energy", "method": {"name": "r²SCAN", "program": "dft", "known_error": "On alloys and other crystals with few anions or none in our tests, it missed measured formation enthalpies by 0.05 eV per atom and volumes by 1.5% on average. Its competing phases and elements may have used one too. Put on one zero, their energies agreed within 0.13 meV per atom in nine of ten, but about one magnetic run in fifty ended in another state."}, "notes": ["A learned potential took the relaxation's first steps, and DFT finished it. No distortion of lower symmetry was looked for, except any that an order of spins or orbitals brings, so the crystal may be unstable against one.", "The hull is built from a list of measured and predicted phases of these elements, in the same method. Most of those were relaxed by a learned potential and then loosely by DFT, which in a few left the potential's cell as it was.", "In our tests the cohesive energies of 22 transition metals missed by 0.4 eV per atom on average, and a compound carries its elements' errors in proportion.", "The states at the Fermi level are averaged over about 0.1 eV.", "A label such as Y1 counts that element's sites, in the structure's order.", "The formation energy is relative to hcp Y (ferromagnetic in r²SCAN, unlike the real metal; the moments lower that metal by about 40 meV per Y atom), hcp Mg and ferromagnetic fcc Ni.", "Our list of phases has no other structure of this formula, so none was compared."], "values": {"formation_energy_eV_per_atom": -0.166, "energy_above_hull_meV_per_atom": 44, "cohesive_energy_eV_per_atom": 3.29, "band_gap_eV": 0.0, "states_at_fermi_level_per_eV_per_atom": 0.7, "unenhanced_sommerfeld_coefficient_mJ_per_K2_per_mol_of_atoms": 1.64, "density_g_per_cm3": 3.67, "volume_Å3_per_atom": 24.45, "magnetic_order": "none", "dimensions_of_bonding": 3, "is_polar": false, "nearest_neighbours_Å": {"Ni–Ni": 2.72, "Y–Ni": 2.73, "Mg–Ni": 2.91, "Mg–Mg": 2.97}, "neighbours": {"Y1": "4 Ni (2 at 2.81 and 2 at 2.83 Å), 6 Mg (2 at 3.34, 2 at 3.37 and 2 at 3.48 Å) and 3 Y (1 at 3.46 and 2 at 3.53 Å)", "Y2": "2 Ni at 2.73 Å (81° apart), 8 Mg at 3.27 to 3.49 Å and 2 Y at 3.53 Å", "Mg1": "6 Mg (2 at 2.97, 2 at 3.15 and 2 at 3.53 Å) and 4 Y at 3.49 Å", "Mg2": "1 Ni at 3.12 Å, 5 Mg at 3.15 to 3.53 Å and 6 Y (2 at 3.34, 2 at 3.37 and 2 at 3.48 Å)", "Mg3": "1 Ni at 2.91 Å, 4 Mg (1 at 2.97, 1 at 3.24 and 2 at 3.53 Å) and 6 Y (2 at 3.27, 2 at 3.37 and 2 at 3.48 Å)", "Ni": "1 Ni at 2.72 Å, 6 Y (2 at 2.73, 2 at 2.81 and 2 at 2.83 Å) and 2 Mg at 2.91 and 3.12 Å"}, "lowest_mixture_of_other_formulas": [{"formula": "YMg2", "space_group": "P6_3/mmc", "share_of_atoms": 0.364, "formation_energy_eV_per_atom": -0.108, "structure_is_from": "the Materials Project"}, {"formula": "YMgNi", "space_group": "Cmcm", "share_of_atoms": 0.364, "formation_energy_eV_per_atom": -0.289, "structure_is_by_analogy": true}, {"formula": "Y4Mg3Ni2", "space_group": "P2/m", "share_of_atoms": 0.273, "formation_energy_eV_per_atom": -0.241, "structure_is_from": "OQMD"}], "energy_above_that_mixture_meV_per_atom": 44}, "structure": {"cell": {"a": 7.91, "b": 3.534, "c": 9.637, "beta": 93.28}, "sites": [["Y", "2m", 0.2936, 0, 0.5504], ["Y", "2m", 0.3367, 0, 0.1609], ["Mg", "1b", 0, 0.5, 0], ["Mg", "2n", 0.046, 0.5, 0.3264], ["Mg", "2n", 0.3164, 0.5, 0.8491], ["Ni", "2n", 0.4397, 0.5, 0.3652]], "relaxed_in": "r²SCAN", "before_relaxation": {"source": "a calculated one from the Alexandria database", "space_group": "P2/m", "cell": {"a": 7.921, "b": 3.557, "c": 9.624, "beta": 93.63}, "sites": [["Y", "2m", 0.293, 0, 0.5523], ["Y", "2m", 0.3356, 0, 0.1599], ["Mg", "1b", 0, 0.5, 0], ["Mg", "2n", 0.0468, 0.5, 0.3261], ["Mg", "2n", 0.3198, 0.5, 0.8513], ["Ni", "2n", 0.4372, 0.5, 0.3658]]}}, "notes_on_the_results": {"notes": ["The relaxed crystal is itself among the listed phases, one from Alexandria.", "No lower state came from starting with parallel or opposed spins."]}, "run_times": {"relaxation_and_ground_state": ["The learned potential PET-OMat, first guess at the structure, which DFT may not use (11 atoms): 11 s on 4 vCPUs (Intel Xeon).", "r²SCAN single point, 4 runs (11 atoms): from 14 s (120 k-points, light settings) to 25 s (48 k-points, spin-polarised) on 4 vCPUs (AMD EPYC), summing to 70 s.", "r²SCAN single point, 9 runs: from 11 s (11 atoms, 330 k-points) to 22 s (22 atoms, 75 k-points, spin-polarised, light settings) on 16 vCPUs (AMD EPYC), summing to 2.2 min.", "r²SCAN relaxation (11 atoms, 144 k-points, 6 steps): 15 s on 16 vCPUs (AMD EPYC).", "r²SCAN single point with band energies (11 atoms, 160 k-points, bands at 253 k-points): 14 s on 16 vCPUs (AMD EPYC).", "Together these used 48 vCPU-minutes."]}}